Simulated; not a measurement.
{"formula": "Rb3LiPb4", "space_group": "Cmcm", "property": "Bader charges", "method": {"name": "r²SCAN, with Bader's analysis of the density", "program": "our DFT code", "known_error": "In our tests on over 100 crystals, our DFT code's and VASP's mean charges of an element differed by 0.01 e in the median, and by about 0.3 e at most, in perchlorates, where our DFT code's match a calculation with all the electrons."}, "notes": ["Sites are numbered by element in the order of the structure's list, and are given only where an element's atoms differ by 0.05 e or more.", "A Bader charge is not an oxidation state: in a salt it's usually smaller, and in an alloy it also counts how the atoms share the space.", "Our own script averages the atoms' charges, and gives any maximum of the density on a bond between two like atoms of a non-metal or metalloid to those atoms.", "The values leave out spin–orbit coupling.", "The remaining notes are on the crystal's structure and ground state.", "Without spin–orbit coupling, the gap in r²SCAN of a compound of Pb, Bi or Po can be far wider than the real one, as it is in PbTe and Bi₂Te₃."], "structure": {"cell": {"a": 7.242, "b": 16.422, "c": 10.658}, "sites": [["Rb", "4c", 0, 0.2227, 0.25], ["Rb", "8f", 0, 0.3868, 0.5428], ["Li", "4a", 0, 0, 0], ["Pb", "8f", 0, 0.1671, 0.6069], ["Pb", "8g", 0.219, 0.9663, 0.25]], "relaxed_in": "r²SCAN", "starting_structure": "a calculated one from the Materials Project"}, "values": {"mean_charges_e": {"Rb": 0.73, "Li": 0.86, "Pb": -0.76}, "charges_of_unlike_sites_e": {"Pb1": -0.74, "Pb2": -0.79}, "mean_basin_volumes_Å3": {"Rb": 33.7, "Li": 4.6, "Pb": 52.8}}, "ground_state": {"method": "r²SCAN", "program": "our DFT code", "energy_above_hull_meV_per_atom": 0, "magnetic_order": "none"}, "run_times": {"this_property": ["Our DFT code, r²SCAN single point with Bader charges (16 atoms, 72 k-points): 60 s on 4 vCPUs (Intel Xeon)."]}}